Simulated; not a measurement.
{"formula": "Sr3WN4", "space_group": "Pmn2_1", "property": "self-trapping of a carrier as a small polaron", "of": {"carrier": "electron"}, "method": {"name": "r²SCAN supercell at one k-point, searched from several distortions in PBEsol, with the carrier's self-interaction avoided by taking its energy from an orbital of the distorted, neutral cell and its forces from a run with a twentieth of it", "program": "VASP 6.6.1, with our DFT code for the permittivities", "known_error": "In 34 cases in oxides and halides, of which only three were free holes, it agreed with measurement on whether a carrier traps itself."}, "notes": ["A starting distortion around a single atom was calculated for Sr and W, and for no other element.", "Only a few of the crystal's bonds and sites were distorted, so a trap elsewhere isn't ruled out.", "The values leave out spin–orbit coupling.", "The remaining notes are on the crystal's structure and ground state.", "The gap in r²SCAN is typically 20 to 30% too narrow, by our tests."], "caution": "The crystal's structure or ground state is in some doubt; see the notes after the results.", "values": {"trapping_energy_eV": 0.0}, "structure": {"cell": {"a": 7.922, "b": 6.885, "c": 5.69}, "sites": [["Sr", "2a", 0, 0.1437, 0], ["Sr", "4b", 0.2433, 0.3255, 0.4989], ["W", "2a", 0, 0.821, 0.4662], ["N", "2a", 0, 0.0878, 0.5459], ["N", "2a", 0, 0.8161, 0.142], ["N", "4b", 0.2023, 0.692, 0.5525]], "relaxed_in": "r²SCAN", "starting_structure": "a calculated one from the Open Quantum Materials Database"}, "ground_state": {"method": "r²SCAN", "program": "our DFT code", "energy_above_hull_meV_per_atom": 49, "magnetic_order": "none"}, "notes_on_the_results": {"notes": ["The supercell has 64 atoms, and its images lie 11.4 Å apart. In that cell, at one mean-value k-point, away from Γ, VASP relaxed four starting distortions with PBEsol, in which none bound the electron, and then the likeliest of them with r²SCAN. In r²SCAN, at that k-point, the undistorted cell's lowest empty orbital is 39% on Sr, 31% on W and 30% on N, counting only what lies within spheres about the atoms, which would miss much of it if it is s-like.", "No self-trapped electron was found. From the likeliest starting structure it spread too far to count as localised in both functionals, even when the forces that it exerts on the atoms were artificially increased. So the trapping energy is given as 0. A large polaron, wider than the cell, isn't ruled out.", "The remaining notes are on the crystal's structure and ground state.", "The crystal lies 49 meV per atom above another structure of this formula, one built by analogy with a form of Sr₃MoN₄, in space group C2/c."]}, "run_times": {"this_property": ["Our DFT code, r²SCAN single point (16 atoms, 36 k-points): 10 s on 4 vCPUs (AMD EPYC).", "Our DFT code, r²SCAN DFPT Γ-point phonons, permittivity and Born charges with their ground state (16 atoms, 48 k-points, further k-points of its own for the field's response): 57 s on 16 vCPUs (AMD EPYC).", "pydefect, finite-size charge corrections: 3 s on 4 vCPUs (AMD EPYC)."]}}